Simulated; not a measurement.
{"formula": "C12H13CuNO3", "space_group": "P-1", "property": "magnetic ground state among collinear orders", "method": {"name": "r²SCAN+rVV10", "program": "dft", "known_error": "On insulators without a U in our tests, it told rightly whether a magnet has a net moment or is an antiferromagnet in 124 of 135, missed measured ordered moments by 0.4 μB on average, and gave an order to 9 of 22 that really have none. Its competing phases and elements may have used any of our builds. Put on one zero, their energies agreed within 0.13 meV per atom in nine of ten, but about one magnetic run in fifty ended in another state."}, "notes": ["The moments are spins alone, and a site's is that within a sphere whose radius is about 0.4 of its atom's shortest bond.", "A label such as O2 counts that element's sites, in the structure's order.", "r²SCAN binds monovalent Cu in oxides too weakly against divalent Cu and the metal, by about 0.1 eV for each Cu atom in our test against measurement. So it makes Cu₂O unstable against CuO and Cu, though the real one is stable.", "Without a U, the gap in r²SCAN+rVV10 of a compound with moments on an open d shell can be several times too narrow."], "caution": "Some of these results are doubtful; see the notes after them.", "structure": {"cell": {"a": 8.342, "b": 8.756, "c": 9.013, "alpha": 68.02, "beta": 84.15, "gamma": 67.17}, "sites": [["N", "2i", 0.1345, 0.2241, 0.2737], ["H", "2i", -0.0239, 0.4773, 0.1374], ["H", "2i", 0.0371, 0.3052, 0.7786], ["H", "2i", 0.1736, 0.4876, 0.4283], ["H", "2i", 0.213, 0.1335, 0.006], ["H", "2i", 0.2192, 0.9128, 0.1017], ["H", "2i", 0.2193, 0.5846, 0.0402], ["H", "2i", 0.3117, 0.9762, 0.405], ["H", "2i", 0.3856, 0.9509, 0.9748], ["H", "2i", 0.3882, 0.2814, 0.8035], ["H", "2i", 0.3855, 0.2628, 0.6133], ["H", "2i", 0.4298, 0.9383, 0.6722], ["H", "2i", 0.4746, 0.6308, 0.8578], ["H", "2i", 0.4697, 0.6532, 0.3417], ["Cu", "2i", 0.0945, 0.8576, 0.6562], ["C", "2i", 0.0436, 0.1937, 0.7501], ["C", "2i", 0.0558, 0.7646, 0.3876], ["C", "2i", 0.1107, 0.3897, 0.1748], ["C", "2i", 0.1468, 0.0244, 0.8524], ["C", "2i", 0.1648, 0.587, 0.4758], ["C", "2i", 0.246, 1.0067, 0.992], ["C", "2i", 0.2461, 0.4487, 0.1217], ["C", "2i", 0.2678, 0.5307, 0.6128], ["C", "2i", 0.2974, 0.1103, 0.3262], ["C", "2i", 0.3997, 0.343, 0.675], ["C", "2i", 0.4149, 0.3301, 0.1772], ["C", "2i", 0.4405, 0.158, 0.2821], ["O", "2i", 0.0518, 0.8924, 0.432], ["O", "2i", 0.1698, 0.8755, 0.8404], ["O", "2i", 0.2653, 0.624, 0.6951]], "relaxed_in": "r²SCAN+rVV10", "starting_structure": "a measured one from the Crystallography Open Database"}, "values": {"magnetic_order": "antiferromagnetic", "kind_of_order_is_decided_in_this_method": true, "net_moment_μB_per_formula_unit": 0.0, "site_moments_μB": {"Cu": [0.63, -0.63], "O2": [0.06, -0.06], "O3": [0.06, -0.06]}, "list_of_orders": [{"order": "spins opposed in all of the Cu–Cu pairs at 3.00 Å, all at 7.29 Å, none at 7.50 Å and none at 8.02 Å", "energy_meV_per_magnetic_atom": -50}, {"order": "the ground state's order (spins opposed in all of the Cu–Cu pairs at 3.00 Å, all at 7.29 Å, all at 7.50 Å and all at 8.02 Å)", "energy_meV_per_magnetic_atom": -50}, {"order": "spins opposed in all of the Cu–Cu pairs at 3.00 Å, none at 7.29 Å, all at 7.50 Å and all at 8.02 Å", "energy_meV_per_magnetic_atom": -50}, {"order": "spins opposed in all of the Cu–Cu pairs at 3.00 Å, all at 7.29 Å, none at 7.50 Å and all at 8.02 Å", "energy_meV_per_magnetic_atom": -50}, {"order": "parallel spins", "energy_meV_per_magnetic_atom": 0}]}, "ground_state": {"method": "r²SCAN+rVV10", "program": "dft", "energy_above_hull_meV_per_atom": 204}, "notes_on_the_results": {"notes": ["By their coarse meshes of k-points, the list's energies can be several meV off.", "Some of its opposed spins lie within one molecule or ion, so they may only be paired there, with no long-range order.", "Its volume ends 5% smaller than in the measured structure from which it began. The calculation leaves out thermal and zero-point expansion.", "Spins are opposed in all of the Cu–Cu pairs at 3.04 Å. The spins form alternating (101) layers, 2.8 Å apart.", "This is the lowest state found from 17 collinear starts. The list's distances and energies, per Cu, are from rougher runs with fewer k-points, on the structure relaxed from parallel spins. With the two compared states relaxed and with the full k-points, this state lies 56 meV per Cu below parallel spins. The list leaves out further states, from −50 up."]}}